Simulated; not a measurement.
{"formula": "GaSb", "space_group": "F-43m", "property": "a dopant's or impurity's charge states, levels and formation energy", "of": {"defect": "Sc on Ga's site"}, "series": ["Guests on Ga's site in GaSb (F-43m)", "Sc on Ga's site in different crystals"], "results": {"r²SCAN+rVV10": {"method": {"name": "r²SCAN+rVV10 supercell at one k-point, searched from several starting structures in PBEsol, corrected for its size, and set against HSE06's band edges, with the energies of the states that are stable or nearly so from a larger supercell of 128 atoms at four k-points", "program": "VASP 6.6.1 for the supercells and the alignment of the band edges, and our DFT code for the host's permittivities, gap in HSE06 and competing phases, with our own scripts for the search, the relaxations and the size correction", "known_error": "As it's run here, against 16 measured levels of s and p elements on a site (12 in Si or Ge), this method was 0.09 eV off on average, or 7% of the gap (34% at worst), where guessing mid-gap is 31% off. That passed our mark. It gave no value for 2 more. The tests of the method as it's run here weren't blind: the calculation, and our rules for which values count, were refined after results on those cases had been seen, though nothing was fitted to them. Formation energies were checked only for 8 interstitial 3d metals in Si, and were 0.43 eV (16%) from measured ones on average, and mostly too low.", "formation_energies": "They are VASP's, all lowered by 0.04 eV, which is our DFT code's difference from it on single points at a charge of 0, each with its own elements. That is because VASP's PAW files here are lighter."}, "values": {"host_band_gap_in_HSE06_eV": 0.88, "stable_charges": [0], "transition_levels": [], "formation_energy_with_fermi_level_at_valence_band_top_eV": {"0": 1.71, "-1": 2.94, "-2": 4.36}, "formation_energy_with_fermi_level_in_mid_gap_eV": 1.71, "growth_for_these_energies": {"favours_the_defect": "most", "chemical_potentials_from_elements_at_0_K_eV": {"Sc": -2.27, "Ga": -0.42}, "in_equilibrium_with": ["solid ScSb from the Materials Project"]}}, "bader_charges": {"method": "Bader's partition of r²SCAN+rVV10's density in our DFT code, on VASP's structures and spins, in units of e. They are usually much smaller than formal charges.", "by_the_cell's_charge": {"0": {"guest": 1.57, "atom_that_it_replaces": 0.37, "nearest_neighbours": [{"element": "Sb", "count": 4, "mean_charge": -0.71, "in_the_perfect_crystal": -0.37}]}}}, "second_code": {"method": "Our DFT code repeated the stable states in r²SCAN+rVV10 as single points on VASP's structures and spins, with its own PAW files and its own energies of the elements. It then searched each for a lower electronic state, with the spin free and the atoms held. The structures, the band edges, any change in a larger supercell and any hydrogen-like estimate are taken from the first calculation, so those aren't checked.", "formation_energy_from_the_elements_in_mid_gap": {"VASP_eV": -0.1, "dft_eV": -0.14, "difference_as_percent": -38.6}, "search_by_charge": {"0": "It found no state more than 0.05 eV lower."}}}, "HSE06": {"method": {"name": "HSE06 supercell at one k-point, with the atoms relaxed from where r²SCAN+rVV10 left them after a search in PBEsol, and corrected for its size, with r²SCAN+rVV10's changes of energy in a larger supercell of 128 atoms at four k-points", "program": "Our DFT code, after the semilocal runs in VASP 6.6.1, with our own scripts for the search, the relaxations and the size correction", "known_error": "As it's run here, against 18 measured levels of s and p elements on a site (13 in Si or Ge), this method was 0.08 eV off on average, or 9% of the gap (36% at worst), and mostly too high, where guessing mid-gap is 32% off. That passed our mark. The tests of the method as it's run here weren't blind: the calculation, and our rules for which values count, were refined after results on those cases had been seen, though nothing was fitted to them."}, "values": {"host_band_gap_eV": 0.88, "stable_charges": [0], "transition_levels": []}, "second_code": {"method": "For a random sample, VASP repeated this study in HSE06 with its own PAW files, from the same structures of r²SCAN's, which it relaxed. It shares the host's gap, the step from the supercell's k-point to the valence-band top, the permittivity and r²SCAN's changes in a larger supercell. It tried only the spins that r²SCAN had, and made no search for a lower state.", "formation_energy_from_the_elements_in_mid_gap": {"dft_eV": -0.07, "VASP_eV": -0.12}, "result": "Neither code has a settled deep level."}}, "DD-RSH-CAM": {"method": {"name": "DD-RSH-CAM supercell at one k-point, with the atoms relaxed from where r²SCAN+rVV10 left them after a search in PBEsol, and corrected for its size, with r²SCAN+rVV10's changes of energy in a larger supercell of 128 atoms at four k-points", "program": "Our DFT code, after the semilocal runs in VASP 6.6.1, with our own scripts for the search, the relaxations and the size correction", "known_error": "As it's run here, against 16 measured levels of s and p elements on a site (13 in Si or Ge), this method was 0.10 eV off on average, or 10% of the gap (42% at worst), and mostly too high, where guessing mid-gap is 31% off. That passed our mark. It gave no value for 2 more. The tests of the method as it's run here weren't blind: the calculation, and our rules for which values count, were refined after results on those cases had been seen, though nothing was fitted to them."}, "values": {"host_band_gap_eV": 1.01, "stable_charges": [0], "transition_levels": []}, "second_code": {"method": "For a random sample, VASP repeated this study in DD-RSH-CAM with its own PAW files, from the same structures of r²SCAN's, which it relaxed. It shares the host's gap, the step from the supercell's k-point to the valence-band top, the permittivity and r²SCAN's changes in a larger supercell. It tried only the spins that r²SCAN had, and made no search for a lower state."}}}, "agreement": "The functionals r²SCAN+rVV10, HSE06 and DD-RSH-CAM agree that this defect stays neutral, with no donor or acceptor level. These results aren't independent: the hybrids start from r²SCAN+rVV10's structures and spins, or from each other's, and try no other charge, and r²SCAN+rVV10 takes HSE06's band edges.", "formation_energy_from_the_elements_in_mid_gap": {"about": "The guest comes from its element at 0 K, and any atom that it replaces returns to its own, so no compound limits their chemical potentials. The Fermi level is in the middle of HSE06's gap, and each method has its own lowest charge there. The elements have r²SCAN's structures and magnetic orders in each method, but for weak moments and moves worth under 0.05 eV, and any change that r²SCAN found in a larger supercell is added in each. Unless it's noted otherwise, the r²SCAN and rev-vdW-DF2 values are VASP's, shifted by our DFT code's difference from it on single points in r²SCAN. The HSE06 value comes from the same code and supercells as its levels, with no dispersion forces. The rev-vdW-DF2 value comes from single points in VASP on r²SCAN's structures and spins, at each charge within 0.5 eV of the lowest in r²SCAN. HSE06's and rev-vdW-DF2's formation energies haven't been checked against measurements. HSE06's value rests on elemental Sc, and a hybrid is poorly suited to a metal with partly filled d bands.", "r²SCAN+rVV10": {"program": "VASP, shifted towards our DFT code", "charge": 0, "energy_eV": -0.14}, "HSE06": {"program": "our DFT code", "charge": 0, "energy_eV": -0.07, "by_charge_with_fermi_level_at_valence_band_top_eV": {"0": -0.07}}, "rev-vdW-DF2": {"program": "VASP, shifted towards our DFT code", "charge": 0, "energy_eV": 0.07}, "agreement": {"on_the_sign": "too near zero to tell", "spread_eV": 0.21}}, "explaining_quantities": {"about": "These are for the first supercell, and the charges that came out stable, except those whose energy is only an estimate. Each functional relaxes from the last one's structure, and stops once it's predicted to gain under 8 meV more (16 in r²SCAN, after its first step), so distances may be a few hundredths of an Å off its own minimum, or still the last one's. One k-point can split bonds that should be equal, by as much as 6% for a soft centre in a narrow gap, and so a splitting of that size doesn't show a real distortion. A guest's move off its site may be false too. Orbitals are Kohn–Sham ones at the supercell's one k-point, which misses the band edges, and count from that functional's own valence-band top with no correction for the cell's charge, so they aren't transition levels. The nearest atoms needn't all be bonded.", "host_band_edges_on_r²SCAN+rVV10's_structure_with_the_mean_potentials_aligned": {"r²SCAN+rVV10": {"valence_band_top_eV": 0.0, "conduction_band_bottom_eV": 0.5}, "HSE06": {"valence_band_top_eV": -0.2, "conduction_band_bottom_eV": 0.67}}, "host_static_permittivity_in_r²SCAN_principal_values": [16.3, 16.3, 16.3], "r²SCAN+rVV10": {"moments_and_shares": "within VASP's atomic spheres", "nearest_atoms_of_the_replaced_atom_Å": {"Sb": [2.64, 2.64, 2.64, 2.64]}, "by_charge": {"0": {"nearest_atoms_Å": {"Sb": [2.77, 2.77, 2.8, 2.81]}, "guest_off_its_site_Å": 0.21, "largest_move_of_a_host_atom_Å": 0.24, "the_cell's_moment_μB": 0, "highest_filled_orbital": {"eV": -0.2, "percent_on_the_guest": 7}, "lowest_empty_orbital": {"eV": 1.17, "percent_on_the_guest": 19}}}}, "HSE06": {"moments_and_shares": "Hirshfeld's and Voronoi's, in our DFT code", "nearest_atoms_of_the_replaced_atom_Å": {"Sb": [2.64, 2.64, 2.64, 2.64]}, "by_charge": {"0": {"nearest_atoms_Å": {"Sb": [2.75, 2.75, 2.78, 2.79]}, "guest_off_its_site_Å": 0.19, "largest_move_of_a_host_atom_Å": 0.21, "the_cell's_moment_μB": 0, "highest_filled_orbital": {"eV": -0.27, "percent_on_the_guest": 4}, "lowest_empty_orbital": {"eV": 1.56, "percent_on_the_guest": 14}}}}, "DD-RSH-CAM": {"moments_and_shares": "Hirshfeld's and Voronoi's, in our DFT code", "nearest_atoms_of_the_replaced_atom_Å": {"Sb": [2.64, 2.64, 2.64, 2.64]}, "by_charge": {"0": {"nearest_atoms_Å": {"Sb": [2.74, 2.74, 2.76, 2.77]}, "guest_off_its_site_Å": 0.2, "largest_move_of_a_host_atom_Å": 0.21, "the_cell's_moment_μB": 0, "highest_filled_orbital": {"eV": -0.24, "percent_on_the_guest": 4}, "lowest_empty_orbital": {"eV": 1.55, "percent_on_the_guest": 18}}}}}, "structure": {"host": {"relaxed_in": "r²SCAN+rVV10", "relaxed_by": "our DFT code", "cell": {"a": 6.105}, "sites": [["Ga", "4a", 0, 0, 0], ["Sb", "4c", 0.25, 0.25, 0.25]], "starting_structure": "a calculated one from the Materials Project"}, "defect_in_r²SCAN+rVV10": {"supercell_vectors_Å": [[9.157, 0.0, -9.157], [0.0, 9.157, -9.157], [9.157, 9.157, 0.0]], "the_16_nearest_atoms_from_the_guest_by_charge_Å": {"0": [["Sb", -1.63, -1.45, 1.71], ["Sb", 1.71, -1.45, -1.63], ["Sb", -1.52, 1.8, -1.51], ["Sb", 1.56, 1.76, 1.55], ["Ga", 0.04, -2.89, -3.07], ["Ga", -3.07, -2.89, 0.03], ["Ga", 0.04, -2.89, 3.14], ["Ga", 3.14, -2.89, 0.04], ["Ga", -3.03, 0.24, -3.03], ["Ga", 3.08, 0.24, 3.08], ["Ga", 3.12, 0.23, -3.05], ["Ga", -3.05, 0.23, 3.12], ["Ga", 0.04, 3.27, -3.02], ["Ga", -3.03, 3.27, 0.04], ["Ga", 0.04, 3.25, 3.08], ["Ga", 3.08, 3.26, 0.03]]}}}, "notes": {"on all the methods": ["Charges from +2 to −4 were calculated, in a supercell of 54 atoms whose images lie 12.9 Å apart. There, at one mean-value k-point, away from Γ, VASP relaxed 48 defect structures with PBEsol, and then, with r²SCAN+rVV10, the best at each charge that the defect held. A relaxation stops, often at its first step in the second functional, once it is predicted to gain under 4 meV more in the first or 8 meV in the second (16 after its first step), and that gain is counted. One that runs out of steps may have up to 50 meV left. The size correction (after Kumagai and Oba) uses a static permittivity of 16.3. Across a direct gap of only 0.53 eV that permittivity may be too large, and so the correction too small. Of the structures in PBEsol, 16 began from random distortions, at charges of 0 and −1. Where PBEsol left other forms near the best there, the lowest few were relaxed in r²SCAN+rVV10 too. Last, three in PBEsol began from the best structure of a nearby charge. That stage, with its finds carried to nearby charges, lowered the first supercell's own state by 0.36 eV at −1, 0.87 eV at −2 and 0.58 eV at −3.", "An electron that might trap itself beside it wasn't sought.", "Only the nearest neighbours are listed, so longer bonds may be left out.", "Every value leaves out spin–orbit coupling, which in r²SCAN+rVV10 narrows the host's gap by 0.22 eV (42%).", "The host was relaxed with its symmetry kept. On a coarser k-mesh that both codes took, VASP's gap with the supercell's PAW files differs from our DFT code's in HSE06 by +0.007 eV (+0.8%), and in DD-RSH-CAM by +0.060 eV (+5.9%). The conduction-band bottom is set by our DFT code's gap, so depths below it from VASP's cells would change by as much against VASP's own.", "DD-RSH-CAM's share of exact exchange comes from the electronic permittivity in r²SCAN, and wasn't made self-consistent. Fitted to the screening in the random-phase approximation on r²SCAN's bands, its inverse range is 1.16 Å⁻¹.", "The search can still miss a lower structure. In 91 settled defects of a random sample, twelve further random starting structures at each charge that they held lowered the least energy at some Fermi level by over 0.1 eV in 11, in r²SCAN's first supercell. The median of those falls was 0.4 eV (17% of the gap), and the largest 1.9 eV. Counting unstable charges too, 27 of 424 states fell by over 0.1 eV. This record's values include no such further random structures.", "At a charge of −1, the stage with random starts replaced the search's earlier state, for a gain of under 0.5 eV. That earlier state didn't go on to any larger supercell or hybrid, where it could be the lower. ", "To scale any error here, 0.1 eV is 11% of this crystal's gap in HSE06. The tests and other runs of ours that the methods' notes cite mostly used earlier builds of the programs."], "on r²SCAN+rVV10": ["Aligned by the mean electrostatic potential, HSE06's valence-band top lies 0.20 eV below r²SCAN+rVV10's, and its conduction-band bottom 0.18 eV above r²SCAN+rVV10's, whose gap is 0.50 eV with the supercell's settings. Unless it is said below, a deep level stays put while those edges move, so its depth changes by that edge's shift.", "With r²SCAN+rVV10, VASP also relaxed the states that are stable or nearly so in a larger supercell, of 128 atoms whose images lie 17.3 Å apart, and corrected them likewise. That changed their energies by 0.00 eV at 0 and +0.21 eV at −1. In that cell they and the perfect crystal were last relaxed with four k-points in place of one, which by itself changed their energies by up to 0.08 eV. The results include those changes, while the structures are the first cell's. Any other charge takes the change of the nearest one that was repeated. Counting from the valence-band top, the first cell alone gave no level in the gap.", "The defect is neutral at every Fermi level, with no level in the gap. No negative state was found to be stable in the gap (though the crossing (0/−1) lies only 0.35 eV inside the conduction band).", "At a charge of 0, it has 4 Sb at 2.77 to 2.81 Å, where Ga had 4 Sb at 2.64 Å.", "At a charge of −4 at least one starting structure didn't settle, or moved atoms too far out for this cell, and is left out. Where Sc has a partly filled d or f shell, its levels are less sure, since r²SCAN misplaces such a shell.", "These numbers aren't settled, and are only for information. With the Fermi level at the valence-band top, the formation energy came out at 8.79 eV at a charge of −4.", "With the Fermi level at the valence-band top, the formation energy is 6.23 eV at a charge of −3. By these runs that charge is never stable, and in a larger cell the defect may not keep it.", "The chemical potentials rest on energies at 0 K in r²SCAN+rVV10, by our DFT code, of the elements, the host and any competing phases, each relaxed within its symmetry and searched for lower magnetic states in small cells. Those phases were picked from lists of known and predicted crystals by earlier calculations and learned potentials' estimates, so one may have been missed. Unmeasured cells that seem to be only the host with a little of the guest weren't counted.", "The formation energy depends only on the difference between the two chemical potentials, and other pairs may give the same."], "on HSE06": ["Our DFT code then relaxed the perfect cell and five of the defect's structures in HSE06, on the same lattice but without dispersion forces. The perfect cell's atoms hardly moved. The valence-band top is the perfect cell's highest level, moved by HSE06's step from its k-point to the true top, and the gap of 0.9 eV is HSE06's by our DFT code.", "At each structure's end our DFT code searched for a lower electronic state, with the net spin free. The atoms were held in that search, so it can miss a state that is lower only once they have moved. For the states that count it found none more than 0.03 eV lower.", "With r²SCAN+rVV10, VASP also relaxed the states that are stable or nearly so in a larger supercell, of 128 atoms whose images lie 17.3 Å apart, and corrected them likewise. That changed their energies by 0.00 eV at 0 and +0.21 eV at −1. In that cell they and the perfect crystal were last relaxed with four k-points in place of one, which by itself changed their energies by up to 0.08 eV. HSE06 wasn't run in that cell, and its energies at those charges are given the same changes. Any other charge takes the change of the nearest one that was repeated.", "The defect is neutral at every Fermi level, with no level found in the gap. No positive state was found to be stable in the gap. No negative state was found to be stable in the gap (though the crossing (0/−1) lies only 0.47 eV inside the conduction band).", "Counting from the valence-band top, the study from r²SCAN+rVV10's energies, in the same gap, has no level in the gap.", "At a charge of 0, it has 4 Sb at 2.75 to 2.79 Å, where Ga had 4 Sb at 2.64 Å.", "The defect's own relaxation in HSE06 gained 0.00 eV at 0, 0.01 eV at −1, 0.03 eV at −2, 0.02 eV at −3 and 0.01 eV at −4.", "At a charge of −4 at least one starting structure didn't settle, or moved atoms too far out for this cell, and is left out. Where Sc has a partly filled d or f shell, its levels are less sure, since its starting structures and spins come from semilocal functionals, and a hybrid too can misplace such a shell."], "on DD-RSH-CAM": ["Our DFT code then relaxed the perfect cell and five of the defect's structures in DD-RSH-CAM, on the same lattice but without dispersion forces. The perfect cell's atoms hardly moved. The valence-band top is the perfect cell's highest level, moved by DD-RSH-CAM's step from its k-point to the true top, and the gap of 1.0 eV is DD-RSH-CAM's by our DFT code. DD-RSH-CAM's share of exact exchange falls from 100% at short range to 7% at long range, which is the inverse of the crystal's electronic permittivity, and is half way between at 0.4 Å.", "At each structure's end our DFT code searched for a lower electronic state, with the net spin free. The atoms were held in that search, so it can miss a state that is lower only once they have moved. For the states that count it found none more than 0.03 eV lower.", "With r²SCAN+rVV10, VASP also relaxed the states that are stable or nearly so in a larger supercell, of 128 atoms whose images lie 17.3 Å apart, and corrected them likewise. That changed their energies by 0.00 eV at 0 and +0.21 eV at −1. In that cell they and the perfect crystal were last relaxed with four k-points in place of one, which by itself changed their energies by up to 0.08 eV. DD-RSH-CAM wasn't run in that cell, and its energies at those charges are given the same changes. Any other charge takes the change of the nearest one that was repeated.", "The defect is neutral at every Fermi level, with no level found in the gap. No positive state was found to be stable in the gap. No negative state was found to be stable in the gap (though the crossing (0/−1) lies only 0.14 eV inside the conduction band).", "Counting from the valence-band top, the study from r²SCAN+rVV10's energies, in HSE06's gap of 0.9 eV, has no level in the gap.", "At a charge of 0, it has 4 Sb at 2.74 to 2.77 Å, where Ga had 4 Sb at 2.64 Å.", "At a charge of −2 it can rearrange, but the best such structure that was found misses being stable by 0.55 eV where it comes nearest: it has 3 Ga at 2.63 to 2.99 Å and 6 Sb at 2.88 to 3.16 Å, where Ga had 4 Sb at 2.64 Å (of which 1 Sb is now 4.54 Å away), and lies 2.5 Å off the site, and two Sb have formed a bond of 3.25 Å.", "The defect's own relaxation in DD-RSH-CAM gained 0.01 eV at 0, 0.02 eV at −1, 0.05 eV at −2, 0.04 eV at −3 and 0.01 eV at −4.", "At a charge of −4 at least one starting structure didn't settle, or moved atoms too far out for this cell, and is left out. Where Sc has a partly filled d or f shell, its levels are less sure, since its starting structures and spins come from semilocal functionals, and a hybrid too can misplace such a shell."]}, "run_times": ["HSE06 single point, with a search for lower states, in our DFT code (54 atoms): 175 s on 8 vCPUs (AMD EPYC).", "HSE06 relaxation, with a search for lower states, in our DFT code, 6 runs (54 atoms): 77 to 1,373 s each on 8 vCPUs (AMD EPYC, Intel Xeon).", "HSE06 band edges of the host in our DFT code (2 atoms): 7 s on 16 vCPUs (AMD EPYC).", "DD-RSH-CAM single point, with a search for lower states, in our DFT code (54 atoms): 216 s on 8 vCPUs (AMD EPYC).", "DD-RSH-CAM relaxation, with a search for lower states, in our DFT code, 6 runs (54 atoms): 134 to 1,541 s each on 8 vCPUs (AMD EPYC, Intel Xeon).", "DD-RSH-CAM band edges of the host in our DFT code (2 atoms): 6 s on 16 vCPUs (AMD EPYC).", "HSE06 single point of a reference in our DFT code, 2 runs (2 to 4 atoms): 18 to 23 s each on 8 vCPUs (AMD EPYC).", "r²SCAN+rVV10 single point, with a search for lower states, in our DFT code, 2 runs (54 atoms): 44 to 100 s each on 8 vCPUs (AMD EPYC, Intel Xeon).", "r²SCAN+rVV10 single point of a reference in our DFT code, 2 runs (2 to 4 atoms): 6 to 16 s each on 8 vCPUs (AMD EPYC, Intel Xeon)."]}